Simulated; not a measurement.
{"formula": "Sc3SnS6", "space_group": "R-3", "property": "band gap under pressure", "method": {"name": "r²SCAN, from cells of slightly less and more volume with the shape and atoms relaxed, at 0 K", "program": "dft", "known_error": "In our tests of r²SCAN on nine mostly stiff crystals without moments, the gap's dE/d ln V was on average 1.0 eV from the measured one and its dE/dP 7 meV per GPa, though a soft crystal's error per GPa can be many times that."}, "notes": ["The slopes leave out spin–orbit coupling, which can change them."], "caution": "The crystal's structure or ground state is in some doubt; see the notes after the results.", "structure": {"cell": {"a": 10.89, "c": 13.072}, "sites": [["Sc", "18f", 0.0519, 0.269, 0.2084], ["Sn", "3a", 0, 0, 0], ["Sn", "3b", 0, 0, 0.5], ["S", "18f", 0.0163, 0.2283, 0.3982], ["S", "18f", 0.0321, 0.1905, 0.8737]], "relaxed_in": "r²SCAN", "starting_structure": "a calculated one from the Alexandria database"}, "values": {"gap_slope_with_pressure_meV_per_GPa": -47.8, "gap_slope_with_log_volume_eV": 3.41, "least_direct_gap_slope_with_log_volume_eV": 3.41, "hydrostatic_bulk_modulus_GPa": 71.3}, "ground_state": {"method": "r²SCAN", "program": "dft", "energy_above_hull_meV_per_atom": 108, "band_gap_eV": 0.4, "band_gap_with_spin_orbit_eV": 0.4, "magnetic_order": "none"}, "notes_on_the_results": {"notes": ["With 2% less and more volume (steps of 0.02 in ln V), and the shape and atoms relaxed, the pressure changes by +1.48 and −1.38 GPa, which is a bulk modulus of 71.3 GPa. Each 1% of volume changes a by 0.41% and c by 0.18%.", "The r²SCAN gap changes by −64 meV when squeezed and by +72 meV when stretched, so dE/d ln V is 3.41 eV and dE/dP is −47.8 meV per GPa.", "The gap stays direct, so the least direct gap has nearly the same slope.", "The remaining notes are on the crystal's structure and ground state.", "In r²SCAN, a gap as narrow as this crystal's is often half the real one, or less."]}, "run_times": {"this_property": ["r²SCAN relaxation in a fixed cell, 5 runs (20 atoms, 108 k-points): from 8 s (1 step) to 18 s (5 steps) on 16 vCPUs (AMD EPYC), summing to 66 s.", "r²SCAN single point with band energies, 3 runs (20 atoms, 54 k-points, bands at 28 k-points): 6 to 11 s each on 16 vCPUs (AMD EPYC), summing to 25 s.", "Together these used 24 vCPU-minutes."]}}